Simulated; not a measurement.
{"formula": "CdGaAsS", "space_group": "R3m", "property": "lattice thermal conductivity", "of": {"temperature_K": 300}, "method": {"name": "the phonons' Boltzmann equation with three-phonon, four-phonon and isotope scattering, and wave-like tunnelling between branches, on forces from r²SCAN", "program": "The DFT code, phono3py 4.13 and FourPhonon 1.3, with our own scripts for the force constants", "known_error": "In our test of r²SCAN near 300 K on 44 crystals that are bonded in three dimensions, it lay typically 13% above single crystals' measured values and 50% above polycrystals', and one in ten was off by a factor of 2."}, "notes": ["The crystal is taken as perfectly ordered, and any mixing of its elements on one kind of site, as in a solid solution, would usually lower the conductivity, and greatly if their masses differ widely.", "The conductivity is a mean over directions, for the perfect lattice as it is at 0 K, whether or not that survives to this temperature.", "The force constants were fitted to the forces in 150 randomly displaced supercells, with Born charges found by perturbation theory with r²SCAN.", "The strongest bonds set the cubic forces' share, which says little of a loosely held atom.", "The carriers' medians are weighted by the heat that each mode carries, and that of the free path needn't be the product of the other two. These medians follow whichever modes still carry the heat, so more scattering can raise them.", "Branches are counted from the lowest at each wavevector.", "The phonons' mesh has 3,249 wavevectors, and a listed mode's share of the heat is that of all its equivalent wavevectors together. The modes nearest Γ also stand for the longer waves that the mesh misses, so their shares, and those of the lowest frequencies, depend on the mesh. The four-phonon rates are sampled at random, so the lifetime and share of a mode that is scattered mostly that way can be far off.", "The grains' walls are taken to scatter every phonon. The values by axis within one grain have the bulk crystal's tunnelling.", "Wavevectors q are in the reciprocal axes of the conventional cell."], "structure": {"cell": {"a": 4.05, "c": 20.212}, "sites": [["Cd", "3a", 0, 0, 0], ["Ga", "3a", 0, 0, 0.4996], ["As", "3a", 0, 0, 0.8709], ["S", "3a", 0, 0, 0.3844]], "relaxed_in": "r²SCAN", "starting_structure": "a calculated one, made by putting other elements into a structure from the Materials Project or the Crystallography Open Database and relaxing it with the learned potential PET-OMat"}, "values": {"conductivity_W_per_m_K": 14, "conductivity_by_axis_W_per_m_K": {"a": 15, "b": 15, "c": 12}, "isotopically_pure_conductivity_W_per_m_K": 14, "conductivity_in_100_nm_grains_W_per_m_K": 6.5, "conductivity_by_axis_within_one_100_nm_grain_W_per_m_K": {"a": 7.4, "b": 7.4, "c": 4.8}, "frequency_below_which_heat_is_carried_in_100_nm_grains_cm-1": {"50%": 64, "90%": 130}, "percent_of_heat_by_the_lowest_three_branches_in_100_nm_grains": 56, "lattice_thermal_diffusivity_mm2_per_s": 8.6, "isochoric_heat_capacity_MJ_per_m3_K": 1.61, "heat_carriers": {"median_free_path_nm": 110, "median_speed_km_per_s": 2.2, "median_lifetime_ps": 56, "percent_of_heat_capacity_that_carries_half_the_heat": 1.5}, "frequency_below_which_heat_is_carried_cm-1": {"50%": 45, "90%": 101}, "percent_of_heat_by_frequency_cm-1": {"0 to 20": 15, "20 to 40": 30, "40 to 60": 23, "60 to 80": 12, "80 to 100": 10, "100 to 120": 4, "120 to 140": 3, "over 140": 4}, "percent_of_heat_by_branch": {"1": 24, "2": 28, "3": 21, "4": 9, "5": 14, "6": 1, "7 to 12": 2}, "modes_that_carry_the_most_heat": [{"branch": 3, "at": "q = (1/19, 0, 0)", "equivalent_wavevectors": 6, "frequency_cm-1": 24, "speed_km_per_s": 4.7, "lifetime_ps": 200, "percent_of_heat": 4.5}, {"branch": 1, "at": "q = (1/19, 0, 0)", "equivalent_wavevectors": 6, "frequency_cm-1": 11, "speed_km_per_s": 2.4, "lifetime_ps": 580, "percent_of_heat": 3.3}, {"branch": 2, "at": "q = (1/19, 0, 0)", "equivalent_wavevectors": 6, "frequency_cm-1": 12, "speed_km_per_s": 2.5, "lifetime_ps": 490, "percent_of_heat": 3.0}, {"branch": 3, "at": "q = (1/19, 0, 1/3)", "equivalent_wavevectors": 6, "frequency_cm-1": 33, "speed_km_per_s": 4.4, "lifetime_ps": 120, "percent_of_heat": 2.2}, {"branch": 1, "at": "q = (1/19, 0, 1/3)", "equivalent_wavevectors": 6, "frequency_cm-1": 19, "speed_km_per_s": 2.5, "lifetime_ps": 350, "percent_of_heat": 2.1}, {"branch": 2, "at": "q = (1/19, 0, 1/3)", "equivalent_wavevectors": 6, "frequency_cm-1": 20, "speed_km_per_s": 2.5, "lifetime_ps": 320, "percent_of_heat": 1.9}, {"branch": 3, "at": "q = (0, 1/19, 1/3)", "equivalent_wavevectors": 6, "frequency_cm-1": 35, "speed_km_per_s": 4.5, "lifetime_ps": 94, "percent_of_heat": 1.8}, {"branch": 3, "at": "q = (1/19, 1/19, 1/3)", "equivalent_wavevectors": 12, "frequency_cm-1": 46, "speed_km_per_s": 4.0, "lifetime_ps": 71, "percent_of_heat": 1.7}], "heat_capacity_weighted_anharmonic_linewidth_percent_of_frequency": 0.93, "cubic_forces_at_classical_thermal_displacements_percent_of_harmonic": 18, "four_phonon_percent_of_heat_carrying_phonons_scattering": 15, "tunnelling_percent_of_conductivity": 0}, "ground_state": {"method": "r²SCAN", "program": "dft", "energy_above_hull_meV_per_atom": 12, "magnetic_order": "none"}, "notes_on_the_results": {"notes": ["The conductivity would be 20% higher without four-phonon scattering, and 2% lower in the relaxation-time approximation.", "Our own correction for the longest sound waves, which phono3py's mesh samples poorly, gives 11% of the conductivity.", "By the fitted force constants, the lowest optical mode at Γ is 52 cm⁻¹, moving the atoms mostly perpendicular to c, with 44% of its kinetic energy on Cd, 25% on As and 24% on Ga; and the lowest mode of the waves that double the cell, at q = (0, 0, 3/2), is 37 cm⁻¹, moving the atoms mostly perpendicular to c, with 45% of its kinetic energy on Cd, 23% on Ga, 22% on As and 10% on S. Under 40 cm⁻¹ the fit can be off by tens of cm⁻¹, and can hide a weak instability.", "A separate calculation of its harmonic spectrum, by frozen waves, found no imaginary mode at its own wavevectors.", "The remaining notes are on the crystal's structure and ground state.", "At its size, the gap in r²SCAN is typically 20 to 40% too narrow, by our tests, and can be under half the real one."]}, "run_times": {"this_property": ["Drawing of randomly displaced supercells: 1 s on 4 vCPUs (AMD EPYC).", "r²SCAN single point, 20 runs: from 9 s (32 atoms, 12 k-points) to 21 s (32 atoms, 24 k-points) on 16 vCPUs (AMD EPYC), summing to 4.5 min.", "r²SCAN single point, 134 runs: from 8 s (16 atoms, 2×2×2 k-mesh) to 72 s (24 atoms, 18 k-points) on 4 vCPUs, summing to 55 min.", "r²SCAN DFPT permittivity and Born charges with their ground state (4 atoms, 256 k-points, further k-points of its own for the field's response): 67 s on 4 vCPUs (AMD EPYC).", "phono3py and FourPhonon, phonon Boltzmann transport with three-phonon scattering and randomly sampled four-phonon processes, after a fit of force constants to given forces (4 atoms, 3,249 three-phonon q-points): 2.5 min on 16 vCPUs (AMD EPYC).", "Together these used 5.6 vCPU-hours."]}}